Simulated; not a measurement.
{"formula": "VCoRhGa", "space_group": "F-43m", "property": "magnetic ordering temperature, exchange couplings and magnons", "method": {"name": "r²SCAN linear response, with a classical Monte Carlo", "program": "The DFT code and UppASD 6.0.2"}, "notes": ["These values belong to the calculated collinear order, which may well not be the real one, and another order would have others.", "The spins are turned slightly, with all the electrons free to relax, and the energy is mapped on E = −Σ J e·e over pairs of unit vectors, so a positive J favours parallel spins.", "The Curie–Weiss temperature is much rougher than an ordering temperature, and can have the wrong sign where couplings compete.", "A coupling's neighbours are the number of such pairs that an atom of its first site has, on average.", "The remaining notes are on the crystal's structure and ground state.", "r²SCAN puts the magnetic metals Cr, Fe and Co too low in energy beside many of their compounds, so one that has been made can seem unstable, most of all where that element is among its competing phases.", "r²SCAN can give a metal moments that are too large, or that the real one lacks, and can choose the wrong order."], "caution": "Some of these results are doubtful; see the notes after them.", "structure": {"cell": {"a": 5.903}, "sites": [["V", "4a", 0, 0, 0], ["Co", "4c", 0.25, 0.25, 0.25], ["Rh", "4d", 0.75, 0.75, 0.75], ["Ga", "4b", 0.5, 0.5, 0.5]], "relaxed_in": "r²SCAN", "starting_structure": "a calculated one from the Alexandria database"}, "values": {"curie_temperature_K": 209, "mean_field_temperature_K": 246, "curie_weiss_temperature_K": 133, "model_keeps_the_order": true, "magnon_bandwidth_meV": 548, "spin_wave_stiffness_meV_Å2": 412, "exchange_stiffness_pJ_per_m": 6.4, "mean_spins_with_what_they_induce_μB": {"V": 0.3, "Co": 1.7}, "chief_couplings": [{"pair": "V–Co", "distance_Å": 2.56, "neighbours": 4, "J_meV": 10.0}, {"pair": "V–Co", "distance_Å": 4.89, "neighbours": 12, "J_meV": 2.1}, {"pair": "V–V", "distance_Å": 4.17, "neighbours": 12, "J_meV": -2.2}, {"pair": "V–V", "distance_Å": 5.9, "neighbours": 6, "J_meV": -0.7}, {"pair": "Co–Co", "distance_Å": 4.17, "neighbours": 12, "J_meV": -0.8}, {"pair": "Co–Co", "distance_Å": 5.9, "neighbours": 6, "J_meV": 2.5}, {"pair": "Co–Co", "distance_Å": 7.23, "neighbours": 24, "J_meV": 0.34}]}, "ground_state": {"method": "r²SCAN", "program": "dft", "energy_above_hull_meV_per_atom": 12, "magnetic_order": "ferromagnetic"}, "notes_on_the_results": {"notes": ["In this calculation it is a metal. The moment on Rh (0.11 μB) counts as induced, and not as a spin. Induced moments are by Hirshfeld's partitioning.", "All of one atom's couplings add up to: V +40.0, Co +81.4 meV. The model fades them out between 12 and 24 Å, and each sum is of the faded ones, though the chief couplings are given whole.", "In the model this order is stable against every small turn, so no spiral, canting or other order lies lower.", "Pairs with the small moments of V carry 83% of the couplings. Such moments change their size as they turn, which the model leaves out, so the temperatures are rough.", "The magnons are from linear spin-wave theory without anisotropy. The higher magnons would be broadened by the electrons' spin flips.", "The response is on a k-mesh of 1,728 points, with a smearing of 0.1 eV.", "A metal's distant couplings converge slowly. In our test on 142 metals of up to 16 atoms, by the force theorem, a k-mesh 1.5 times as fine, with the couplings faded out by 36 Å, changed the mean-field temperature by a median 1%. It changed those stiffnesses and magnon speeds that we would give as values by a median 3%, and one in ten by over 14%, and it reversed the order's stability against small turns in 9 of the metals.", "The remaining notes are on the crystal's structure and ground state.", "The crystal's relaxation moved far from the starting structure.", "The crystal's relaxation began in space group I-4m2 with 4 atoms in the primitive cell, and ended within 0.03 Å of the higher symmetry of space group F-43m."]}, "run_times": {"this_property": ["r²SCAN single point (4 atoms, 7×7×7 k-mesh, spin-polarised, light settings): 4 s on 4 vCPUs (AMD EPYC).", "r²SCAN single point with exchange couplings (4 atoms, 12×12×12 k-mesh, spin-polarised): 4.7 min on 8 vCPUs (Intel Xeon).", "UppASD, classical Heisenberg Monte Carlo temperature scan with the model's ground state and spin waves (2 spins and 2,292 couplings per cell, supercells of some thousands of spins): 4.2 min on 4 vCPUs (AMD EPYC).", "Together these used 55 vCPU-minutes."]}}